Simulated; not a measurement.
{"formula": "ThV2O6(SeO3)", "space_group": "Pbcm", "property": "band gap under pressure", "method": {"name": "r²SCAN, from cells of slightly less and more volume with the shape and atoms relaxed, at 0 K", "program": "dft", "known_error": "In our tests of r²SCAN on nine mostly stiff crystals without moments, the gap's dE/d ln V was on average 1.0 eV from the measured one and its dE/dP 7 meV per GPa, though a soft crystal's error per GPa can be many times that."}, "notes": ["The slopes leave out spin–orbit coupling, which can change them.", "The remaining notes are on the crystal's structure and ground state.", "In our tests on thirteen oxides of pentavalent V, the gap in r²SCAN was from 13% narrower than the measured one to 30% wider, and more often wider."], "caution": "Some of these results are doubtful; see the notes after them.", "structure": {"cell": {"a": 6.873, "b": 14.521, "c": 7.153}, "sites": [["Th", "4d", 0.1457, 0.0458, 0.25], ["V", "4c", 0.4396, 0.25, 0], ["V", "4d", 0.1971, 0.7704, 0.25], ["Se", "4d", 0.307, 0.456, 0.25], ["O", "4c", 0.7227, 0.25, 0], ["O", "4d", 0.0268, 0.6905, 0.25], ["O", "4d", 0.1007, 0.8746, 0.25], ["O", "4d", 0.4791, 0.0117, 0.25], ["O", "4d", 0.4861, 0.7777, 0.25], ["O", "8e", 0.1745, 0.5105, 0.0749], ["O", "8e", 0.3028, 0.1597, 0.0475]], "relaxed_in": "r²SCAN", "starting_structure": "a measured one from the Crystallography Open Database"}, "values": {"gap_slope_with_pressure_meV_per_GPa": null, "gap_slope_with_log_volume_eV": null, "least_direct_gap_slope_with_log_volume_eV": null, "hydrostatic_bulk_modulus_GPa": 108}, "ground_state": {"method": "r²SCAN", "program": "dft", "energy_above_hull_meV_per_atom": 6, "band_gap_eV": 2.55, "band_gap_with_spin_orbit_eV": 2.55, "magnetic_order": "none"}, "notes_on_the_results": {"notes": ["With 2% less and more volume (steps of 0.02 in ln V), and the shape and atoms relaxed, the pressure changes by +2.24 and −2.07 GPa, which is a bulk modulus of 108 GPa. Each 1% of volume changes a by 0.27%, b by 0.45% and c by 0.27%.", "The r²SCAN gap changes by −6 meV when squeezed and by −6 meV when stretched. Those make no single slope. The squeezed side alone gives a dE/d ln V of 0.30 eV and the stretched side −0.31, and neither counts as a result.", "The least direct gap changes by −14 meV when squeezed and by +6 meV when stretched. Those make no single slope. The squeezed side alone gives a dE/d ln V of 0.68 eV and the stretched side 0.28, and neither counts as a result."]}, "run_times": {"this_property": ["r²SCAN relaxation in a fixed cell, 6 runs (52 atoms, 60 k-points): from 69 s (4 steps) to 2.5 min (8 steps) on 16 vCPUs (Intel Xeon), summing to 10 min.", "r²SCAN single point with band energies, 3 runs (52 atoms, 18 k-points, bands at 28 k-points): 27 to 50 s each on 16 vCPUs (Intel Xeon), summing to 1.9 min.", "Together these used 3.2 vCPU-hours."]}}